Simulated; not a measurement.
{"formula": "Li2LaAcF8", "space_group": "I-4", "property": "refractive index and optical absorption", "method": {"name": "r²SCAN by independent particles, moved to HSE06's gap, without excitons, local fields, phonons or spin–orbit coupling", "program": "dft", "known_error": "In our tests on 54 crystals with direct gaps over 1.2 eV, it missed the refractive index measured below the gap by 3% on average, while Abbe numbers were about a quarter too high, and absorption near the edge was often only half the measured."}, "notes": ["r²SCAN misplaces the f levels of La, so the transitions from or to them are unreliable.", "The onsets rest on HSE06's gap, which is too narrow in such halides, and leave out excitons, which lower a real edge and so take back part of that error. In our tests on five, that gap lay from 1.5 eV under the measured edge of absorption to 0.3 above it.", "The remaining notes are on the crystal's structure and ground state.", "The gap of a halide in r²SCAN is typically 25 to 35% too narrow, by our tests.", "With spin–orbit coupling a gap in r²SCAN is usually too narrow, so it needn't be nearer the real one than the gap without."], "caution": "Some of these results are doubtful; see the notes after them.", "structure": {"cell": {"a": 5.349, "c": 11.914}, "sites": [["Li", "2a", 0, 0, 0], ["Li", "2c", 0, 0.5, 0.25], ["La", "2b", 0, 0, 0.5], ["Ac", "2d", 0, 0.5, 0.75], ["F", "8g", 0.1388, 0.2289, 0.3312], ["F", "8g", 0.1512, 0.7277, 0.9242]], "relaxed_in": "r²SCAN", "starting_structure": "a calculated one from the Alexandria database"}, "values": {"refractive_index_at_long_wavelengths": 1.49, "electronic_permittivity": 2.22, "refractive_index_at_589_nm": 1.5, "refractive_index_at_589_nm_by_polarisation": {"across c": 1.49, "along c": 1.51}, "birefringence_at_long_wavelengths": 0.018, "birefringence_at_589_nm": 0.019, "abbe_number": 100, "onset_of_direct_absorption_at_1_per_μm_eV": 9.56, "onset_above_band_gap_eV": 0.01, "onset_of_direct_absorption_at_10_per_μm_eV": 9.67, "direct_absorption_at_589_nm_per_μm": 0, "efficiency_of_an_ideal_solar_cell_0.5_μm_thick_by_direct_absorption_percent": 0.0}, "ground_state": {"method": "r²SCAN", "program": "dft", "energy_above_hull_meV_per_atom": 59, "magnetic_order": "none"}, "notes_on_the_results": {"notes": ["Every transition is moved up by 2.00 eV, which makes the least direct gap 9.55 eV, as in HSE06. That is also its band gap.", "The transition across r²SCAN's least direct gap, at Γ, is weak: its Kane energy 2|p|²/m is 0.02 eV, as a mean over polarisations (0.02 across c and 0.03 along c). Several states lie at each end, and the Kane energy is summed over those at one end. The first transition at that point whose mean Kane energy is 1 eV or more lies 0.75 eV higher.", "Up to 17 eV, the mean ε₂, smoothed by 0.1 eV, has peaks of 0.59 at 9.9 eV and 4.1 at 13.8 eV.", "Spin–orbit coupling, which is left out, narrows the least direct gap by 0.15 eV, and may move the onsets by as much."]}, "run_times": {"this_property": ["HSE06 single point with band energies (12 atoms, 32 k-points, bands at 5 k-points): 39 s on 16 vCPUs (Intel Xeon).", "r²SCAN single point with independent-particle optics, 2 runs (12 atoms, 128 k-points): 35 s (1 k-point for the optics, 54 empty bands) and 4.2 min (69 empty bands, k·p interpolation between the k-points) on 4 vCPUs (Intel Xeon).", "Together these used 30 vCPU-minutes."]}}